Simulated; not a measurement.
{"material": "amorphous W₇₆Al₁₈Nb₆", "nominal_atomic_percent": {"Al": 18.0, "Nb": 6.0, "W": 76.0}, "how_its_cells_were_made": "The learned potential PET-MAD-S 1.6 cooled 6 melts of about 100 atoms (starting temperature 3200 to 3700 K) at 37 to 110 K/ps, with its pressure corrected to DFT's, to 45% of their starting temperature, and then to 300 K in a few ps. VASP, in r²SCAN at one k-point, without spin, then relaxed each glass's atoms and volume at 0 K. So fast a quench leaves more disorder than a real glass has, and the composition may really crystallise or unmix.", "cell": "Number 5 of 6. One cell's values scatter about the glass's.", "atoms_in_the_cell": {"Al": 18, "Nb": 6, "W": 76}, "structure": {"method": "A learned potential's quench, relaxed in r²SCAN by VASP.", "cubic_cell_side_angstrom": 11.764, "positions_angstrom": {"Al": [[6.38, 0.75, 0.66], [5.24, 5.51, 1.69], [3.02, 2.41, 3.21], [5.33, 9.47, 3.8], [7.92, 0.42, 4.59], [10.78, 3.4, 10.25], [3.41, 11.53, 3.84], [7.39, 5.41, 8.78], [8.0, 6.11, 1.25], [7.97, 3.06, 4.02], [5.23, 3.73, 8.29], [11.43, 9.46, 0.39], [7.19, 5.41, 3.45], [0.28, 5.86, 3.01], [4.64, 5.05, 6.2], [2.72, 11.6, 6.57], [0.91, 1.83, 9.97], [9.94, 6.77, 9.18]], "Nb": [[0.31, 3.41, 7.65], [3.07, 9.25, 5.3], [2.07, 4.73, 5.11], [5.33, 5.5, 10.78], [7.48, 5.07, 6.11], [5.7, 1.28, 3.22]], "W": [[7.49, 7.94, 3.94], [9.85, 4.62, 7.89], [9.49, 8.95, 10.39], [2.52, 11.7, 9.29], [0.74, 0.02, 0.27], [2.77, 7.32, 9.68], [1.94, 9.89, 2.02], [5.3, 6.89, 8.46], [9.43, 11.44, 11.74], [3.96, 9.64, 8.18], [8.99, 8.71, 1.53], [6.23, 2.77, 10.55], [9.39, 2.47, 6.29], [4.5, 3.08, 1.05], [5.13, 3.88, 3.78], [9.81, 9.19, 4.46], [7.79, 9.75, 5.99], [1.06, 0.67, 2.82], [10.42, 6.82, 0.42], [1.49, 9.29, 7.73], [3.61, 2.6, 10.27], [6.23, 8.03, 1.47], [9.72, 4.13, 2.17], [2.36, 9.65, 10.98], [7.94, 7.99, 7.91], [7.77, 2.86, 8.47], [10.95, 1.93, 1.02], [9.58, 6.89, 6.27], [10.51, 11.01, 2.51], [7.07, 3.48, 1.45], [2.66, 2.33, 7.8], [10.71, 9.06, 7.37], [9.99, 1.32, 8.99], [11.57, 8.39, 2.75], [9.64, 6.56, 3.51], [9.06, 10.66, 8.61], [0.46, 6.36, 7.53], [2.99, 7.08, 6.73], [3.71, 7.62, 1.09], [7.18, 10.02, 11.46], [4.79, 11.36, 10.54], [10.42, 1.71, 3.95], [3.98, 2.01, 5.58], [4.8, 6.69, 4.05], [3.38, 0.56, 1.01], [0.97, 1.84, 5.35], [8.58, 1.27, 2.16], [1.87, 2.6, 0.75], [7.66, 0.48, 7.18], [5.55, 8.18, 6.2], [7.54, 7.27, 10.68], [6.42, 9.91, 8.6], [6.44, 2.43, 6.01], [10.16, 11.55, 5.92], [10.87, 4.5, 5.2], [7.36, 0.46, 9.89], [0.31, 0.36, 7.53], [2.74, 5.02, 11.35], [11.61, 10.78, 9.75], [7.45, 10.58, 2.42], [2.68, 4.96, 2.3], [5.05, 8.55, 10.67], [0.31, 7.48, 5.23], [1.25, 7.2, 0.66], [4.77, 10.22, 1.24], [2.37, 7.46, 3.46], [0.39, 5.51, 9.94], [0.56, 3.35, 3.1], [0.61, 10.49, 4.91], [4.99, 0.88, 8.12], [8.69, 2.34, 11.37], [0.17, 4.58, 0.63], [8.81, 4.89, 10.9], [2.86, 4.98, 8.51], [0.26, 8.11, 9.94], [5.38, 11.22, 5.93]]}}, "density": {"method": "The volume that VASP's r²SCAN gave after the learned potential's quench.", "known_error": "Against 31 measured amorphous metals it was 3% high on average, and its root-mean-square error in a change was 9%.", "g_per_cm3": 15.3}, "resistivity": {"method": "Calculated by the Kubo–Greenwood formula, in r²SCAN without spin, by our plane-wave PAW DFT code, at 500 eV on a shifted 3×3×3 mesh. The formula's delta function is broadened to a half-width of 0.1 eV at 1/e of its height. The conductivity is averaged over the axes. The structure is VASP's relaxed one, with no thermal motion, so the temperature enters only by the Fermi function. Spin–orbit coupling, localisation beyond the cell, and a real sample's impurities, voids and surfaces are left out.", "known_error": "It narrowly missed our bar on 93 measured amorphous metals with under 40% of Mn, Fe and Co. It was about 10% low on average, and the root-mean-square error of the logarithm was 26% (32% among films), against 53% for one constant. By a split made afterwards, the 71 that are based on transition metals give 21% against 28%, with 83% of clearly different pairs in the right order, where our bar is 85%. All ten that measure over 300 µΩ cm came out at 0.4 to 0.7 of that. Only one of the 93 held nitrogen, and none was a boride or phosphide of an early transition metal.", "cautions": ["Some of these results are doubtful; see the notes after them."], "at_300_k_microohm_cm": 168.0, "at_other_broadenings_microohm_cm": {"0.05 eV": 186.0, "0.2 eV": 158.0, "0.4 eV": 151.0}, "notes_on_the_results": {"cautions": ["In this cell, the program found no broadening at which the conductivity is level at 300 K.", "Among the checked alloys that were calculated at 100 to 200 µΩ cm, one constant did as well as this method (22%), so a small difference from another such alloy may not be real."]}}, "density_of_states": {"method": "Our sums over the same levels, in r²SCAN without spin, by our plane-wave PAW DFT code, each broadened by exp(−x²/s²) with s = 0.15 eV, and counting both spins.", "known_error": "It wasn't checked against measurements. A measured Sommerfeld coefficient is larger than the bare one, by the electrons' coupling to vibrations and spins.", "at_the_fermi_level_per_ev_and_atom": 0.57}, "run_times": ["r²SCAN ground state and Kubo–Greenwood sums in our DFT code (100 atoms): 250 s on 16 vCPUs (AMD EPYC)."]}